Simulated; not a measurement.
{"formula": "Ca2RhPd", "space_group": "P4/mmm", "property": "electric field gradients and quadrupole couplings", "method": {"name": "r²SCAN", "program": "our DFT code", "known_error": "In our tests on 74 crystals, 83 quadrupole couplings of various elements lay typically 10% from the measured ones, and within 25% four times in five, though small ones can be far off."}, "notes": ["The gradients are for atoms at rest. Vzz is the tensor's principal value of largest size. A coupling is the size of eQVzz/h, for the isotope's tabulated quadrupole moment Q (Stone, IAEA, INDC(NDS)-0833, 2021).", "The gradient at Pd is what is left of large parts that cancel. In our repeats of gradients over 0.3 × 10²¹ V/m² that passed our other checks, our DFT code's and VASP's sizes differed by over a quarter at 3 of 36 sites of Pd and 12 of 55 of Pt."], "caution": "Some of these results are doubtful; see the notes after them.", "values": {"sites": {"Ca": {"Vzz_1e21_V_per_m2": 0.79, "asymmetry": 0.0, "Vzz_axis": "along c (towards a neighbouring Ca)", "isotope": "43Ca", "quadrupole_coupling_size_MHz": 0.778, "highest_NQR_line_MHz": 0.167}, "Rh": {"Vzz_1e21_V_per_m2": 1.09, "asymmetry": 0.0}, "Pd": {"Vzz_1e21_V_per_m2": -2.94, "asymmetry": 0.0, "isotope": "105Pd", "quadrupole_coupling_size_MHz": 46.9, "highest_NQR_line_MHz": 14.1}}}, "structure": {"cell": {"a": 3.474, "c": 6.765}, "sites": [["Ca", "2g", 0, 0, 0.2429], ["Rh", "1c", 0.5, 0.5, 0], ["Pd", "1d", 0.5, 0.5, 0.5]], "relaxed_in": "r²SCAN", "starting_structure": "a calculated one from the Alexandria database"}, "ground_state": {"method": "r²SCAN", "program": "our DFT code", "energy_above_hull_meV_per_atom": 77, "magnetic_order": "none"}, "notes_on_the_results": {"notes": ["At Rh and Pd, a coarser mesh of k-points may change the gradient by up to a quarter, or by 0.04 × 10²¹ V/m² where it is small."]}, "run_times": {"this_property": ["Our DFT code, r²SCAN single point with electric field gradients (4 atoms, 12,288 k-points): 15 s on 16 vCPUs (AMD EPYC).", "Our DFT code, r²SCAN single point with electric field gradients (4 atoms, 4,624 k-points): 21 s on 4 vCPUs (Intel Xeon).", "Together these used 5.4 vCPU-minutes."]}}